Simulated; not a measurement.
{"formula": "Pr2CuO4", "space_group": "I4/mmm", "property": "band gap and magnetic moments under pressure", "method": {"name": "r²SCAN, from cells of slightly less and more volume with the shape and atoms relaxed, at 0 K", "program": "our DFT code", "known_error": "In our tests of r²SCAN on nine mostly stiff crystals without moments, the gap's dE/d ln V was on average 1.0 eV from the measured one and its dE/dP 7 meV per GPa, though a soft crystal's error per GPa can be many times that, and those tests say nothing of a magnet's slopes; none of those tests used our PAW files with 4f in the core."}, "notes": ["With 4f held in the core, the band edges are those of the other electrons, and the real crystal may have a 4f level between them.", "The remaining notes are on the crystal's structure and ground state.", "Pr is calculated as trivalent, with its 4f electrons held in the core, so their moment and levels are left out. Its PAW file is pslibrary's, regenerated with an added f projector that was set by agreement with VASP.", "Pr's filled 4f level can really lie above the anions' bands, and narrow the gap greatly.", "r²SCAN can choose the wrong magnetic order, or give one to a crystal that really has none."], "caution": "Some of these results are doubtful; see the notes after them.", "values": {"gap_slope_with_pressure_meV_per_GPa": 3.6, "gap_slope_with_log_volume_eV": -0.52, "least_direct_gap_slope_with_log_volume_eV": -0.15, "log_moment_slope_with_log_volume": 0.11, "hydrostatic_bulk_modulus_GPa": 144}, "measured": ["The measured bulk modulus is 160 GPa, at 300 K, by x-ray diffraction under pressure (Fietz et al., Physics Letters A, 1989).", "A bulk modulus that is fitted to volumes under pressure depends on how fast the fit lets it rise with pressure, and can be off by several per cent. At room temperature it also tends to lie below its value at 0 K.", "Measured: bulk modulus 165 GPa (powder, 30 K, X-ray diffraction under pressure)."], "structure": {"cell": {"a": 3.975, "c": 12.43}, "sites": [["Pr", "4e", 0, 0, 0.3514], ["Cu", "2a", 0, 0, 0], ["O", "4c", 0, 0.5, 0], ["O", "4d", 0, 0.5, 0.25]], "relaxed_in": "r²SCAN", "starting_structure": "a measured one from the Crystallography Open Database"}, "ground_state": {"method": "r²SCAN", "program": "our DFT code", "energy_above_hull_meV_per_atom": 0, "band_gap_eV": 0.24, "magnetic_order_without_4f_moments": "antiferromagnetic"}, "notes_on_the_results": {"notes": ["With 1% less and more volume (steps of 0.01 in ln V), and the shape and atoms relaxed, in the same magnetic order, the pressure changes by +1.47 and −1.41 GPa, which is a bulk modulus of 144 GPa. Each 1% of volume changes a by 0.28% and c by 0.44%.", "The r²SCAN gap changes by +5 meV when squeezed and by −5 meV when stretched, so dE/d ln V is −0.52 eV and dE/dP is 3.6 meV per GPa.", "The least direct gap changes by +1 meV when squeezed and by −2 meV when stretched, so its dE/d ln V is −0.15 eV and its dE/dP is 1.0 meV per GPa.", "The integral of the spin density's size, which is 0.10 μB per atom, changes by −0.11% when squeezed and by +0.10% when stretched, so d ln m/d ln V is 0.11.", "A slope of under 1 eV in the volume is within the method's error, so even its sign is unsure.", "The remaining notes are on the crystal's structure and ground state.", "Without a U, the gap in r²SCAN of a compound with moments on an open d shell can be several times too narrow."]}, "run_times": {"this_property": ["Our DFT code, r²SCAN relaxation in a fixed cell, 6 runs (14 atoms, 200 k-points, spin-polarised): from 14 s (1 step) to 25 s (3 steps) on 16 vCPUs (AMD EPYC), summing to 1.9 min.", "Our DFT code, r²SCAN single point with band energies, 3 runs (14 atoms, 200 k-points, bands at 129 k-points, spin-polarised): 20 to 25 s each on 16 vCPUs (AMD EPYC), summing to 65 s.", "Together these used 47 vCPU-minutes."]}}